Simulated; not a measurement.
{"formula": "Ba2SrCa", "space_group": "F-43m", "property": "Bader charges", "method": {"name": "r²SCAN, with Bader's analysis of the density", "program": "our DFT code", "known_error": "In our tests on over 100 crystals, our DFT code's and VASP's mean charges of an element differed by 0.01 e in the median, and by about 0.3 e at most, in perchlorates, where our DFT code's match a calculation with all the electrons."}, "notes": ["Sites are numbered by element in the order of the structure's list, and are given only where an element's atoms differ by 0.05 e or more.", "A Bader charge is not an oxidation state: in a salt it's usually smaller, and in an alloy it also counts how the atoms share the space.", "Our own script averages the atoms' charges, and gives any maximum of the density on a bond between two like atoms of a non-metal or metalloid to those atoms."], "caution": "Some of these results are doubtful; see the notes after them.", "values": {"mean_charges_e": null}, "structure": {"cell": {"a": 9.641}, "sites": [["Ba", "4a", 0, 0, 0], ["Ba", "4c", 0.25, 0.25, 0.25], ["Sr", "4b", 0.5, 0.5, 0.5], ["Ca", "4d", 0.75, 0.75, 0.75]], "relaxed_in": "r²SCAN", "starting_structure": "a calculated one from the Open Quantum Materials Database"}, "ground_state": {"method": "r²SCAN", "program": "our DFT code", "energy_above_hull_meV_per_atom": 23, "magnetic_order": "antiferromagnetic"}, "notes_on_the_results": {"notes": ["A run for this analysis departs from the ground state's: a moment differs by 0.17 μB. So one of the two isn't converged, or they are in different states. For that reason its figures, which follow, don't count as the crystal's values.", "Bader charges, in e, as each element's mean: Ba +0.40, Sr +0.56 and Ca −1.36.", "Where an element's atoms differ, their charges by site are: Ba1 +0.46 and Ba2 +0.34.", "The atoms' regions have mean volumes, in Å³, of: Ba 50.7, Sr 42.5 and Ca 80.2.", "The remaining notes are on the crystal's structure and ground state.", "Only some starts reach its moments, and DFT often gives such a metal moments that the real one lacks, so this one's may not be real.", "In its magnetic order, a distortion strains the crystal by up to 0.2% and shifts atoms by up to 0.05 Å, which is averaged out in the structure that is given."]}, "run_times": {"this_property": ["Our DFT code, r²SCAN single point with Bader charges, 2 runs (8 atoms, 512 k-points, spin-polarised): 90 s to 2.5 min each on 16 vCPUs (AMD EPYC)."]}}